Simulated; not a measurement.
{"reaction": "[MoF5]2 → 2 MoF5", "what": "Splitting the dimer of molybdenum pentafluoride, in the gas", "about": "Each species is calculated as one uncharged molecule in vacuum, in its lowest form found, whatever its form in a real solid, liquid or vapour. Molecules are chosen to fill series, and some have never been made.", "series": ["Splitting the dimer of MF5, in the gas", "Splitting the dimer of MoZ5, in the gas"], "method": {"program": "The DFT code, in Gaussian basis sets, with all electrons and scalar relativity (X2C).", "structures": "Shapes, conformers and spins were searched with the learned potential OrbMol-v2. The lowest few of each spin were then relaxed in PBE0-D3(BJ), which also gave the harmonic vibrations. That used x2c-TZVPPall on C and H, and the energies' basis on other atoms.", "energies": "Single points on those structures, each with a search for lower electronic states, in x2c-TZVPPall (quadruple zeta from K on) with added diffuse functions, and with no counterpoise correction. Open shells are unrestricted, and so is a singlet where that lowers it. Each species has the spin that is lowest in ωB97M-V, which is the main method. ωB97M(2) is a double hybrid. Its second-order term can fail badly for a partly filled d shell, above all in the first row.", "CCSD(T)": "On restricted Hartree–Fock orbitals, in x2c-TZVPPall, plus MP2's change on going to x2c-QZVPPall with added diffuse functions. Hf to Hg instead have cc-pwCVTZ-PP and cc-pwCVQZ-PP, with core potentials. The valence is correlated, with any shells just under it, and the rest is frozen. It isn't extrapolated to a complete basis.", "thermal_terms": "An ideal gas at 1 bar, of rigid rotors with PBE0-D3(BJ)'s unscaled harmonic vibrations. The entropy of modes under about 100 cm⁻¹ is damped by Grimme's formula. Only one conformer counts, so entropies and free energies of floppy molecules are rough. All the methods share these terms, and the spin–orbit shift.", "charges_and_bond_orders": "Intrinsic charges and spin populations come from the DFT code's own form of intrinsic atomic orbitals, and bond orders are Wiberg–Mayer indices in similar orbitals.", "spin_orbit_coupling": "Its shift is that of self-consistent two-component PBE0, in a triple-zeta basis with spin–orbit core potentials on heavy atoms. A light degenerate radical has its first-order lowering instead, and a free F, Cl or Br atom has its hydride's shift plus that lowering (an atom's from the DFT code's built-in PBE atom)."}, "check_against_measurements": "This reaction counts as unchecked, as the check had too few cases like it. On 20 measured enthalpies of splitting dimers (halides of Li, Na, K, Al, Ga, In, Sn and Fe, and Al2Me6), ωB97M-V is off by a mean of 5 kJ/mol (3.1%), and passes the marks that were set beforehand.", "check_of_the_search": "Of 139 random reactions that were searched again, with 2.5 times the effort and other random starts, 0 of 263 species and 2 of 32 saddles came out over 4 kJ/mol lower. The largest fall in a barrier was 41 kJ/mol (13%). The reaction enthalpies moved by a mean of 0.1 kJ/mol (0.04%). That leaves out 1 whose repeat hadn't ended.", "doubts": ["Some of these results are doubtful; see the notes after them."], "products_less_reactants": {"enthalpy_at_298_K_kJ_per_mol": {"ωB97M-V": 119.3, "PBE0-D3(BJ)": 100.1, "r²SCAN-D4": 116.0, "ωB97M(2)": 128.0, "CCSD(T)": 134.3}, "agreement": "The 5 values agree on its sign. They span 34 kJ/mol, or 29% of ωB97M-V's.", "its_parts_kJ_per_mol": {"ωB97M-V electronic energy": 126.4, "spin–orbit shift": -1.2, "PBE0-D3(BJ) zero-point energy": -7.0, "heating to 298 K": 1.0}, "PBE0-D3(BJ)_entropy_at_298_K_J_per_mol_K": 208, "ωB97M-V_Gibbs_energy_at_1_bar_kJ_per_mol": {"298 K": 57, "500 K": 15, "700 K": -26}, "D3(BJ)_dispersion's_part_of_PBE0's_value_kJ_per_mol": 15.5}, "repeat_with_ωB97M-V's_structures": {"reaction": {"enthalpy_at_298_K_kJ_per_mol": {"ωB97M-V": 119.7, "PBE0-D3(BJ)": 100.5, "r²SCAN-D4": 116.1, "ωB97M(2)": 128.3}, "change_from_the_first_kJ_per_mol": {"ωB97M-V electronic energy": 0.1, "zero-point energy": -0.2}}}, "ceilings_on_the_rate": {"method": "A rough ceiling, as no path was searched: the equilibrium constant, times the rate at which the two products would rejoin if every collision of hard spheres 5 Å across did so, and at most kT/h. A barrier to rejoining, a change of spin or the need to line up makes the real rate lower, perhaps by powers of ten. It's the forward rate alone, in the high-pressure limit, so a small molecule at a reactor's pressure can be far slower, and a surface far faster. The rates aren't checked against measurements, and an error of 10 kJ/mol changes one 8-fold at 300 °C. The methods share their entropies, whose error can be tenfold too, and isn't in the spread.", "200 °C": {"log10_of_the_rate_per_s": {"ωB97M-V": 7.0, "PBE0-D3(BJ)": 9.1, "r²SCAN-D4": 7.4, "ωB97M(2)": 6.1, "CCSD(T)": 5.4}, "spread_across_methods_in_powers_of_ten": 3.8, "in_ωB97M-V": {"set_by": "the products' parting", "ΔH_kJ_per_mol": 117, "log10_of_the_prefactor_of_exp(−ΔH/RT)_per_s": 19.9}}, "300 °C": {"log10_of_the_rate_per_s": {"ωB97M-V": 9.3, "PBE0-D3(BJ)": 11.0, "r²SCAN-D4": 9.6, "ωB97M(2)": 8.5, "CCSD(T)": 7.9}, "spread_across_methods_in_powers_of_ten": 3.1, "in_ωB97M-V": {"set_by": "the products' parting", "ΔH_kJ_per_mol": 115, "log10_of_the_prefactor_of_exp(−ΔH/RT)_per_s": 19.7}}, "400 °C": {"log10_of_the_rate_per_s": {"ωB97M-V": 10.8, "PBE0-D3(BJ)": 12.3, "r²SCAN-D4": 11.1, "ωB97M(2)": 10.1, "CCSD(T)": 9.6}, "spread_across_methods_in_powers_of_ten": 2.7, "in_ωB97M-V": {"set_by": "the products' parting", "ΔH_kJ_per_mol": 114, "log10_of_the_prefactor_of_exp(−ΔH/RT)_per_s": 19.6}}}, "species": [{"species": "[MoF5]2", "name": "molybdenum pentafluoride dimer", "formula": "F10Mo2", "spin": "triplet", "⟨S²⟩_in_ωB97M-V": 2.005, "spins_tried": ["singlet", "triplet"], "electronic_energies_of_other_low_spins_over_this_one_kJ_per_mol": {"broken-symmetry singlet (a mixture of spins, with ⟨S²⟩ = 1.00 in ωB97M-V)": {"ωB97M-V": 0.5, "PBE0-D3(BJ)": 0.4, "r²SCAN-D4": 0.5, "ωB97M(2)": 0.4}}, "starts_relaxed": {"by the learned potential": 54, "by DFT, until clearly higher": 6}, "in_PBE0-D3(BJ)": {"bonds_to_the_centre": [{"ligand": "F", "count": 2, "binds": "bridging", "distances_Å": {"Mo–F": [2.083, 2.083]}, "sum_of_those_bonds'_orders": 0.66, "ligand's_intrinsic_charge_e": -0.55}, {"ligand": "F", "count": 4, "distances_Å": {"Mo–F": 1.825}, "bond_order": 0.86, "relaxed_force_constant_N_per_m": 480, "ligand's_intrinsic_charge_e": -0.41}, {"ligand": "F", "count": 4, "distances_Å": {"Mo–F": 1.802}, "bond_order": 0.89, "relaxed_force_constant_N_per_m": 497, "ligand's_intrinsic_charge_e": -0.38}], "angles_degrees": {"F–Mo–F": [75, 83, 92, 96, 163, 171]}, "distance_between_the_centres_Å": 3.304, "bond_order_between_the_centres": 0.0, "centre's_charge_e": {"intrinsic": 2.14, "Bader": 2.94}, "centre's_intrinsic_spin_population": 0.87, "dipole_moment_D": 0.0, "highest_filled_level_eV": -8.56, "orbital_gap_eV": 3.27, "zero_point_energy_kJ_per_mol": 64.9, "entropy_at_298_K_J_per_mol_K": 517, "strongest_harmonic_infrared_bands_[cm⁻¹,km/mol]": [[431, 383], [711, 307], [727, 322], [741, 134], [777, 527]], "atoms_Å": "Mo 0.000 0.000 0.000; F -0.834 1.818 0.582; F 1.655 0.301 0.708; F 0.300 0.872 -1.549; F 0.488 -1.647 -0.619; F -0.745 -0.591 1.531; Mo -2.796 1.756 -0.115; F -1.963 -0.063 -0.695; F -4.451 1.454 -0.822; F -3.098 0.885 1.434; F -3.282 3.405 0.501; F -2.050 2.348 -1.645"}}, {"species": "MoF5", "name": "molybdenum pentafluoride", "formula": "F5Mo", "spin": "doublet", "⟨S²⟩_in_ωB97M-V": 0.752, "starts_relaxed": {"by the learned potential": 16, "by DFT, until clearly higher": 6}, "in_PBE0-D3(BJ)": {"bonds_to_the_centre": [{"ligand": "F", "count": 2, "distances_Å": {"Mo–F": 1.809}, "bond_order": 0.88, "relaxed_force_constant_N_per_m": 308, "ligand's_intrinsic_charge_e": -0.41}, {"ligand": "F", "count": 2, "distances_Å": {"Mo–F": 1.863}, "bond_order": 0.75, "relaxed_force_constant_N_per_m": 431, "ligand's_intrinsic_charge_e": -0.48}, {"ligand": "F", "count": 1, "distances_Å": {"Mo–F": 1.789}, "bond_order": 0.9, "relaxed_force_constant_N_per_m": 513, "ligand's_intrinsic_charge_e": -0.38}], "angles_degrees": {"F–Mo–F": [89, 90, 91, 111, 124, 178]}, "centre's_charge_e": {"intrinsic": 2.16, "Bader": 2.9}, "centre's_intrinsic_spin_population": 0.84, "dipole_moment_D": 0.72, "highest_filled_level_eV": -8.03, "orbital_gap_eV": 3.21, "zero_point_energy_kJ_per_mol": 29.0, "entropy_at_298_K_J_per_mol_K": 363, "strongest_harmonic_infrared_bands_[cm⁻¹,km/mol]": [[218, 48], [236, 8], [660, 242], [703, 349], [776, 226]], "atoms_Å": "Mo 0.000 0.000 0.000; F -1.335 -0.711 -0.993; F 1.244 -0.888 -1.066; F 0.786 1.570 -0.342; F -1.269 0.837 1.077; F 0.437 -1.081 1.383"}}], "notes_on_the_results": {"doubts": ["In ωB97M-V the broken-symmetry singlet (a mixture of spins, with ⟨S²⟩ = 1.00 in ωB97M-V) of [MoF5]2 is only 0 kJ/mol higher, which is too little to be sure of its spin."], "remarks": ["The dimer is bridged by 2 F."]}, "run_times": ["search over shapes, conformers and spins, with the learned potential OrbMol-v2, 2 runs (6 to 12 atoms): 18 to 103 s each on 4 vCPUs (AMD EPYC, Intel Xeon).", "PBE0-D3(BJ) relaxations and vibrations, in the DFT code (12 atoms): 3,828 s on 16 vCPUs (AMD EPYC).", "single points in four functionals, with PBE0's charges and bond orders, in the DFT code, 3 runs (12 atoms): 369 to 986 s each on 8 vCPUs (AMD EPYC, Intel Xeon).", "PBE0-D3(BJ) relaxations and vibrations, in the DFT code (6 atoms): 1,062 s on 4 vCPUs (AMD EPYC).", "single points in four functionals, with PBE0's charges and bond orders, in the DFT code, 2 runs (6 atoms): 83 to 119 s each on 4 vCPUs (AMD EPYC).", "PBE0 single points without and with spin–orbit coupling, in the DFT code (12 atoms): 163 s on 8 vCPUs (AMD EPYC).", "CCSD(T) in a triple-zeta basis, and MP2 in a quadruple-zeta one, in the DFT code (12 atoms): 99 s on one H200.", "PBE0 single points without and with spin–orbit coupling, in the DFT code (6 atoms): 39 s on 4 vCPUs (AMD EPYC).", "CCSD(T) in a triple-zeta basis, and MP2 in a quadruple-zeta one, in the DFT code (6 atoms): 428 s on 8 vCPUs (AMD EPYC).", "ωB97M-V relaxation and vibrations, in the DFT code (12 atoms): 3,969 s on 16 vCPUs (AMD EPYC).", "ωB97M-V relaxation and vibrations, in the DFT code (6 atoms): 554 s on 8 vCPUs (AMD EPYC)."]}